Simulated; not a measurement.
{"formula": "Ba8Au2Zn", "space_group": "P1", "property": "a calculation that gave no result", "of": {"calculation": "a Mössbauer calculation", "settings": {"element": "Au"}}, "method": {"name": "a Mössbauer calculation, for the crystal as relaxed in r²SCAN", "program": "dft"}, "caution": "The crystal's structure or ground state is in some doubt; see the notes after the results.", "structure": {"cell": {"a": 7.94, "b": 8.439, "c": 16.467, "alpha": 97.76, "beta": 100.79, "gamma": 95.73}, "sites": [["Ba", "1a", 0, 0, 0], ["Ba", "1a", 0.0043, 0.4945, 0.6188], ["Ba", "1a", 0.3864, 0.8926, 0.5901], ["Ba", "1a", 0.3933, 0.3692, 0.9541], ["Ba", "1a", 0.4235, 0.0555, 0.3665], ["Ba", "1a", 0.4291, 0.5403, 0.2287], ["Ba", "1a", 0.4802, 0.3511, 0.714], ["Ba", "1a", 0.4896, 0.8602, 0.8507], ["Ba", "1a", 0.499, 0.0012, 0.1216], ["Ba", "1a", 0.5081, 0.5057, 0.4901], ["Ba", "1a", 0.8906, 0.3985, 0.085], ["Ba", "1a", 0.8952, 0.8917, 0.464], ["Ba", "1a", 0.9305, 0.5582, 0.8659], ["Ba", "1a", 0.9366, 0.0365, 0.7341], ["Ba", "1a", 0.9672, 0.8521, 0.2216], ["Ba", "1a", 0.9818, 0.3659, 0.3486], ["Au", "1a", 0.1813, 0.1871, 0.1949], ["Au", "1a", 0.2218, 0.7177, 0.3866], ["Au", "1a", 0.6904, 0.686, 0.6919], ["Au", "1a", 0.7315, 0.2152, 0.8845], ["Zn", "1a", 0.214, 0.2127, 0.5215], ["Zn", "1a", 0.6981, 0.7058, 0.0247]], "relaxed_in": "r²SCAN", "starting_structure": "a calculated one from the Alexandria database"}, "ground_state": {"method": "r²SCAN", "program": "dft", "energy_above_hull_meV_per_atom": 60, "magnetic_order": "ferromagnetic", "kind_of_order_is_decided_in_this_method": false}, "notes_on_the_results": {"notes": ["It was stopped before it finished.", "The remaining notes are on the crystal's structure and ground state.", "The crystal's relaxation began in space group Cm with 11 atoms in the primitive cell, and didn't keep that symmetry.", "The magnetic order is undecided, since the orders that were compared may have ended in different structures or states. DFT often gives a metal weak moments that the real one lacks, so this one's may not be real."]}, "run_times": {"this_calculation": ["r²SCAN single point with electric field gradients, unfinished (22 atoms, 210 k-points, spin-polarised, 800 eV cutoff): 5.0 h on 32 vCPUs (Intel Xeon)."]}}